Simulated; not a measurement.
{"formula": "C10H12N4O3", "space_group": "P2_1", "property": "refractive index and optical absorption", "method": {"name": "r²SCAN+rVV10 by independent particles, moved to HSE06's gap, without excitons, local fields, phonons or spin–orbit coupling", "program": "dft", "known_error": "In our tests on three crystals of molecules or rare-gas atoms the refractive index was 6 to 9% too high, partly because their relaxed cells are denser than the measured ones."}, "notes": ["Local fields, which are strong in a molecule or a molecular ion, would lower the index most along its bonds, and can halve the birefringence, though they hardly changed a carbonate's.", "The onsets rest on HSE06's gap, which is too narrow in such crystals, and leave out excitons, which lower a real edge and so take back much of that error, or reverse it. In our two tests, that gap lay 0.3 and 0.4 eV above the measured edge of absorption.", "Coordinates of k are in the reciprocal axes of the conventional cell.", "The remaining notes are on the crystal's structure and ground state.", "In a crystal of molecules, the gap in r²SCAN+rVV10 was typically 35 to 45% narrower than by G₀W₀ in our tests."], "structure": {"cell": {"a": 4.86, "b": 12.73, "c": 8.036, "beta": 104.35}, "sites": [["C", "2a", 0.0291, 0, 0.3796], ["C", "2a", 0.044, 0.3957, 0.5489], ["C", "2a", 0.0946, 0.0691, 0.5403], ["C", "2a", 0.0955, 0.4106, 0.1265], ["C", "2a", 0.1525, 0.8956, 0.6327], ["C", "2a", 0.1672, 0.615, 0.4174], ["C", "2a", 0.2166, 0.2408, 0.1368], ["C", "2a", 0.2455, 0.3374, 0.0522], ["C", "2a", 0.4139, 0.3347, 0.9344], ["C", "2a", 0.4802, 0.1575, 0.9871], ["H", "2a", 0.0053, 0.329, 0.625], ["H", "2a", 0.0519, 0.4937, 0.1091], ["H", "2a", 0.1487, 0.5324, 0.7187], ["H", "2a", 0.2443, 0.1318, 0.5336], ["H", "2a", 0.241, 0.7018, 0.2261], ["H", "2a", 0.2661, 0.395, 0.5433], ["H", "2a", 0.2663, 0.669, 0.5222], ["H", "2a", 0.2937, 0.0448, 0.2431], ["H", "2a", 0.3369, 0.8442, 0.6451], ["H", "2a", 0.3215, 0.5528, 0.413], ["H", "2a", 0.4628, 0.4033, 0.8666], ["H", "2a", 0.4256, 0.586, 0.0472], ["O", "2a", 0.0798, 0.6672, 0.2579], ["O", "2a", 0.2416, 0.9984, 0.6755], ["O", "2a", 0.2709, 0.9838, 0.3145], ["N", "2a", -0.0018, 0.3556, 0.242], ["N", "2a", 0.0648, 0.2526, 0.2533], ["N", "2a", 0.3351, 0.15, 0.1045], ["N", "2a", 0.4722, 0.7447, 0.0975]], "relaxed_in": "r²SCAN+rVV10", "starting_structure": "a measured one from the Crystallography Open Database"}, "values": {"refractive_index_at_long_wavelengths": 1.76, "electronic_permittivity": 3.08, "refractive_index_at_589_nm": 1.8, "refractive_index_at_589_nm_by_polarisation": {"at 48° from a": 1.58, "along b": 1.83, "at 33° from c": 1.96}, "birefringence_at_long_wavelengths": 0.333, "birefringence_at_589_nm": 0.378, "abbe_number": 25, "onset_of_direct_absorption_at_1_per_μm_eV": 4.16, "onset_above_band_gap_eV": 0.01, "onset_of_direct_absorption_at_10_per_μm_eV": 4.24, "direct_absorption_at_589_nm_per_μm": 0, "efficiency_of_an_ideal_solar_cell_0.5_μm_thick_by_direct_absorption_percent": 0.0}, "ground_state": {"method": "r²SCAN+rVV10", "program": "dft", "energy_above_hull_meV_per_atom": 265, "magnetic_order": "none"}, "notes_on_the_results": {"notes": ["Every transition is moved up by 0.93 eV, which makes the least direct gap 4.16 eV, as in HSE06. That is also its band gap, to within 0.02 eV.", "The transition across r²SCAN+rVV10's least direct gap, at the zone-boundary point k = (0.5, 0, −0.5), is weak: its Kane energy 2|p|²/m is 0.28 eV, as a mean over polarisations. That is summed over the 2 transitions within about 0.03 eV of the lowest. The first transition at that point whose mean Kane energy is 1 eV or more lies 1.00 eV higher. But absorption is strong just above that gap, so the transition across the least direct gap doesn't describe the edge.", "The polarisations' onsets lie close together: their spread, from where one reaches 1 per μm to where all do, is 0.06 eV.", "Up to 11 eV, the mean ε₂, smoothed by 0.1 eV, has peaks of 3.0 at 5.3 eV, 2.3 at 6.2 eV, 2.2 at 7.0 eV and 1.7 at 9.2 eV.", "The remaining notes are on the crystal's structure and ground state.", "Its volume ends 7% smaller than in the measured structure from which it began. The calculation leaves out thermal and zero-point expansion."]}, "run_times": {"this_property": ["HSE06 single point with band energies (58 atoms, 12 k-points, bands at 8 k-points): 42 s on 16 vCPUs (AMD EPYC).", "r²SCAN+rVV10 single point with independent-particle optics (58 atoms, 40 k-points, 217 bands, k·p interpolation between the k-points): 45 s on 16 vCPUs (AMD EPYC).", "r²SCAN+rVV10 single point with independent-particle optics (58 atoms, 40 k-points, 1 k-point for the optics, 78 empty bands): 31 s on 16 vCPUs (AMD EPYC).", "Together these used 31 vCPU-minutes."]}}